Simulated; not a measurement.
{"series": "ZrCpCl* (Cp is cyclopentadienyl, C5H5), on the clean faces of conductors", "what_changes": "the face", "about": "These values are gathered from the members' own records, and the series may have further members that aren't given here. A pair of members is compared in the methods that have both. The methods disagree on it if two put it in opposite orders, each by more than any stated margin, and it's otherwise too close to tell if one is within that margin. Signs are counted likewise. A percentage is null where the mean size is within the margin. Agreement between methods doesn't show that they're right.", "quantities": [{"quantity": "the energy of Zr(solid) + 5 CH4(g) + HCl(g) → ZrCpCl* + 8 H2(g), in eV", "methods_and_checks": ["Plane-wave PAW DFT. rev-vdW-DF2 made the structures and vibrations, from starts that learned potentials proposed, and r²SCAN+rVV10, optB88-vdW and RPBE are single points on those structures. optB88-vdW is close kin to rev-vdW-DF2, so their agreement shows little, and RPBE has no dispersion, so it binds large fragments too weakly. A star marks what is adsorbed. Each fragment is alone in its cell on a clean face, where a film that grows is crowded and rough. Energies are electronic, with no zero-point energy unless they say so. Against 9 binding energies of H, O and small molecules on Ru, Rh and Ir, derived from measurements, the mean absolute error was 0.33 eV (29% of the mean size) in rev-vdW-DF2, 0.49 (43%) in r²SCAN+rVV10, 0.33 (29%) in optB88-vdW and 0.29 (25%) in RPBE. In rev-vdW-DF2, all of them were too strong. RPBE's error is mostly that of NH₃ and two alkanes, which it binds too weakly or not at all. In rev-vdW-DF2, 7 differences between them of over 0.2 eV (0.61 on average) were 25% off, and 100% had the right sign. So rev-vdW-DF2 missed our pass mark (0.2 eV and 25%, with differences under 50% off and 85% right in sign). Trends between faces are barely tested. No measured case had a halogen, a precursor or a large ligand, or was on Mo or a compound. In all 26 whole reactions that were checked against tabulated enthalpies (of metal halides, carbonyls and RuO₄), all four methods put the way from the gaseous precursor to the film too far uphill, by a mean 1.6 to 1.9 eV a molecule (47% to 57% of the mean size). Their spread doesn't show this error, and how it's shared among the steps is unknown."], "members": [{"member": "D0₂₃-ZrAl₃(110)", "rev-vdW-DF2": 1.71, "r²SCAN+rVV10": 2.11, "optB88-vdW": 1.61, "RPBE": 3.14}, {"member": "ZrSi₂(021)", "rev-vdW-DF2": 1.23, "r²SCAN+rVV10": 1.64, "optB88-vdW": 1.16, "RPBE": 2.97}], "agreement": {"margin": 0.05, "all methods but RPBE": {"on_each_member's_sign": {"agree": 2, "disagree": 0}, "on_each_pair's_order": {"agree": 1, "disagree": 0}}, "all methods": {"on_each_member's_sign": {"agree": 2, "disagree": 0}, "on_each_pair's_order": {"agree": 1, "disagree": 0}}, "r²SCAN+rVV10 against rev-vdW-DF2": {"on_each_member's_sign": {"agree": 2, "disagree": 0}, "on_each_pair's_order": {"agree": 1, "disagree": 0}, "mean_difference": 0.405, "mean_absolute_difference_as_percent_of_the_mean_size": 27.6, "mean_absolute_difference_in_changes_between_members_as_percent_of_their_mean_size": 2.1}, "optB88-vdW against rev-vdW-DF2": {"on_each_member's_sign": {"agree": 2, "disagree": 0}, "on_each_pair's_order": {"agree": 1, "disagree": 0}, "mean_difference": -0.085, "mean_absolute_difference_as_percent_of_the_mean_size": 5.8, "mean_absolute_difference_in_changes_between_members_as_percent_of_their_mean_size": 6.2}, "RPBE against rev-vdW-DF2": {"on_each_member's_sign": {"agree": 2, "disagree": 0}, "on_each_pair's_order": {"agree": 1, "disagree": 0}, "mean_difference": 1.59, "mean_absolute_difference_as_percent_of_the_mean_size": 107.8, "mean_absolute_difference_in_changes_between_members_as_percent_of_their_mean_size": 64.6}}}]}